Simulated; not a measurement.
{"formula": "VPd2Au6", "space_group": "C2/m", "property": "relaxed structure and formation energy", "method": {"name": "r²SCAN", "program": "dft", "known_error": "On magnetic metals in our tests, it missed measured formation enthalpies by 0.08 eV per atom and volumes by 2% on average. Its competing phases and elements may have used any of our builds. Put on one zero, their energies agreed within 0.13 meV per atom in nine of ten, but about one magnetic run in fifty ended in another state."}, "notes": ["A learned potential took the relaxation's first steps, and DFT finished it. No distortion of lower symmetry was looked for, except any that an order of spins or orbitals brings, so the crystal may be unstable against one.", "The values with spin–orbit coupling rest on a further run, with no atom moved and the spins started along c. All the others leave it out.", "The hull is built from a list of measured and predicted phases of these elements, in the same method. Most of those were relaxed by a learned potential and then loosely by DFT, which in a few left the potential's cell as it was.", "In our tests the cohesive energies of 22 transition metals missed by 0.4 eV per atom on average, and a compound carries its elements' errors in proportion.", "The states at the Fermi level are averaged over about 0.1 eV.", "A label such as Au1 counts that element's sites, in the structure's order.", "The formation energy is relative to bcc V, fcc Pd (ferromagnetic in r²SCAN, unlike the real metal; the moments lower that metal by about 10 meV per Pd atom) and fcc Au.", "Our list of phases has no other structure of this formula, so none was compared.", "r²SCAN can give a metal moments that are too large, or that the real one lacks, and can choose the wrong order."], "values": {"formation_energy_eV_per_atom": -0.127, "energy_above_hull_meV_per_atom": 4, "cohesive_energy_eV_per_atom": 3.84, "band_gap_eV": 0.0, "states_at_fermi_level_per_eV_per_atom": 0.38, "unenhanced_sommerfeld_coefficient_mJ_per_K2_per_mol_of_atoms": 0.9, "density_g_per_cm3": 16.02, "volume_Å3_per_atom": 16.65, "magnetic_order": "antiferromagnetic", "kind_of_order_is_decided_in_this_method": true, "net_moment_μB_per_formula_unit": 0.0, "formation_energy_with_spin_orbit_eV_per_atom": -0.135, "band_gap_with_spin_orbit_eV": 0.0, "states_at_fermi_level_with_spin_orbit_per_eV_per_atom": 0.41, "dimensions_of_bonding": 3, "is_polar": false, "nearest_neighbours_Å": {"V–Au": 2.79, "Pd–Au": 2.8, "Au–Au": 2.84}, "neighbours": {"V": "8 Au (4 at 2.79, 2 at 2.85 and 2 at 2.87 Å) and 4 Pd at 2.83 Å [cuboctahedron]", "Pd": "9 Au at 2.80 to 2.95 Å, 2 V at 2.83 Å and 1 Pd at 2.93 Å [cuboctahedron]", "Au1": "4 Pd (2 at 2.81 and 2 at 2.90 Å), 1 V at 2.85 Å and 7 Au at 2.85 to 2.95 Å [cuboctahedron]", "Au2": "8 Au at 2.84 to 2.99 Å, 3 Pd (2 at 2.84 and 1 at 2.95 Å) and 1 V at 2.87 Å [cuboctahedron]", "Au3": "2 V at 2.79 Å, 2 Pd at 2.80 and 2.81 Å and 8 Au at 2.84 to 2.99 Å [cuboctahedron]"}, "shortest_distances_of_other_pairs_Å": {"V–V": 3.98}, "lowest_mixture_of_other_formulas": [{"formula": "Pd3Au8", "space_group": "C2/m", "share_of_atoms": 0.611, "formation_energy_eV_per_atom": -0.099, "structure_is_from": "Alexandria"}, {"formula": "VAu2", "space_group": "Immm", "share_of_atoms": 0.278, "formation_energy_eV_per_atom": -0.168, "structure_is_from": "the Materials Project"}, {"formula": "VPd3Au2", "space_group": "Cmmm", "share_of_atoms": 0.111, "formation_energy_eV_per_atom": -0.213, "structure_is_from": "Alexandria"}], "energy_above_that_mixture_meV_per_atom": 4}, "structure": {"cell": {"a": 12.267, "b": 3.976, "c": 6.479, "beta": 108.51}, "sites": [["V", "2a", 0, 0, 0], ["Pd", "4i", 0.4467, 0, 0.673], ["Au", "4i", 0.108, 0, 0.6705], ["Au", "4i", 0.2202, 0, 0.3336], ["Au", "4i", 0.3395, 0, 0.9964]], "relaxed_in": "r²SCAN", "before_relaxation": {"source": "a calculated one from the Alexandria database", "space_group": "C2/m", "cell": {"a": 12.377, "b": 3.998, "c": 6.531, "beta": 108.57}, "sites": [["V", "2a", 0, 0, 0], ["Pd", "4i", 0.4475, 0, 0.6759], ["Au", "4i", 0.1079, 0, 0.6708], ["Au", "4i", 0.2194, 0, 0.3331], ["Au", "4i", 0.3392, 0, 0.9962]]}}, "run_times": {"relaxation_and_ground_state": ["The learned potential PET-OMat, first guess at the structure, which DFT may not use (9 atoms): 11 s on 4 vCPUs (AMD EPYC).", "r²SCAN single point, 2 runs (9 atoms): 18 s (72 k-points, spin-polarised) and 19 s (300 k-points, light settings) on 4 vCPUs (AMD EPYC).", "r²SCAN single point, 10 runs (spin-polarised): from 19 s (9 atoms, 300 k-points, light settings) to 88 s (18 atoms, 336 k-points) on 16 vCPUs (AMD EPYC), summing to 7.4 min.", "r²SCAN relaxation, 3 runs (spin-polarised): from 33 s (9 atoms, 270 k-points, 6 steps) to 3.3 min (18 atoms, 336 k-points, 4 steps) on 16 vCPUs (AMD EPYC), summing to 5.8 min.", "r²SCAN single point with band energies (18 atoms, 336 k-points, bands at 409 k-points, spin-polarised): 3.1 min on 16 vCPUs (AMD EPYC).", "r²SCAN single point with density of states (18 atoms, 64 k-points, 512-point k-mesh for the density of states, spin-polarised): 76 s on 16 vCPUs (AMD EPYC).", "r²SCAN+SOC single point with density of states (18 atoms, 64 k-points, 512-point k-mesh for the density of states): 5.2 min on 16 vCPUs (AMD EPYC).", "Together these used 6.1 vCPU-hours."]}}